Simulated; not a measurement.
{"formula": "La6Sb3AsSe2", "space_group": "C2/m", "property": "electric field gradients and quadrupole couplings", "method": {"name": "r²SCAN+rVV10", "program": "dft", "known_error": "In our tests on 74 crystals, 83 quadrupole couplings of various elements lay typically 10% from the measured ones, and within 25% four times in five, though small ones can be far off."}, "notes": ["The gradients are for atoms at rest. Vzz is the tensor's principal value of largest size. A coupling is the size of eQVzz/h, for the isotope's tabulated quadrupole moment Q (Stone, IAEA, INDC(NDS)-0833, 2021). A site's number counts its element's sites in the structure's order.", "Spin–orbit coupling is left out, which can move the gradients at and beside Sb. In our tests it moved some heavy elements' by next to nothing, and Bi's in Bi₂Se₃ by over half."], "caution": "Some of these results are doubtful; see the notes after them.", "values": {"sites": {"La1": {"Vzz_1e21_V_per_m2": -4.57, "asymmetry": 0.24, "isotope": "139La", "quadrupole_coupling_size_MHz": 22.7, "highest_NQR_line_MHz": 4.85}, "La2": {"Vzz_1e21_V_per_m2": 1.04, "asymmetry": 0.03, "isotope": "139La", "quadrupole_coupling_size_MHz": 5.2, "highest_NQR_line_MHz": 1.11}, "La3": {"Vzz_1e21_V_per_m2": 4.56, "asymmetry": 0.11, "isotope": "139La", "quadrupole_coupling_size_MHz": 22.7, "highest_NQR_line_MHz": 4.86}, "Sb1": {"Vzz_1e21_V_per_m2": -2.1, "asymmetry": 0.51, "isotope": "121Sb", "quadrupole_coupling_size_MHz": 27.6, "highest_NQR_line_MHz": 7.9}, "Sb2": {"Vzz_1e21_V_per_m2": 1.44, "asymmetry": 0.79, "isotope": "121Sb", "quadrupole_coupling_size_MHz": 18.9, "highest_NQR_line_MHz": 5.18}, "As": {"Vzz_1e21_V_per_m2": -1.09, "asymmetry": 0.74, "Vzz_axis": "at 53° to its shortest bond (to La)", "isotope": "75As", "quadrupole_coupling_size_MHz": 8.2, "highest_NQR_line_MHz": 4.46}, "Se": {"Vzz_1e21_V_per_m2": -1.96, "asymmetry": 0.23}}}, "structure": {"cell": {"a": 19.479, "b": 4.478, "c": 8.929, "beta": 103.06}, "sites": [["La", "4i", 0.1621, 0, 0.5854], ["La", "4i", 0.1679, 0, 0.0785], ["La", "4i", 0.4987, 0, 0.2605], ["Sb", "2a", 0, 0, 0], ["Sb", "4i", 0.3319, 0, 0.6675], ["As", "2c", 0, 0, 0.5], ["Se", "4i", 0.3329, 0, 0.166]], "relaxed_in": "r²SCAN+rVV10", "starting_structure": "a calculated one from the Alexandria database"}, "ground_state": {"method": "r²SCAN+rVV10", "program": "dft", "energy_above_hull_meV_per_atom": 16, "magnetic_order": "none"}, "notes_on_the_results": {"notes": ["At As, a coarser mesh of k-points changes the gradient by 6%.", "By Löwdin's projections, As's p orbital along the axis of Vzz holds 1.33 electrons, and the two across it 1.32 each on average. These counts move charge from anions to cations, so they compare only between sites with like neighbours, and to about 0.03 electron. In our tests an imbalance of under 0.2 electron followed the gradient poorly.", "At La1, La2, La3, Sb1, Sb2 and Se, a coarser mesh of k-points may change the gradient by up to a quarter, or by 0.04 × 10²¹ V/m² where it is small."]}, "run_times": {"this_property": ["r²SCAN+rVV10 single point with electric field gradients, 2 runs (12 atoms): 12 s (270 k-points) and 69 s (588 k-points) on 16 vCPUs.", "r²SCAN+rVV10 single point (12 atoms, 270 k-points): 41 s on 16 vCPUs (Intel Xeon).", "Together these used 33 vCPU-minutes."]}}